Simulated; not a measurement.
{"material": "amorphous Ge₃₄Te₃₇Se₂₉", "nominal_atomic_percent": {"Ge": 34.0, "Se": 29.0, "Te": 37.0}, "how_its_cells_were_made": "A learned potential (a NEP) cooled 6 melts of about 100 atoms (starting temperature 1200 K) at 0.7 K/ps, under 0.3 GPa, and another, PET-MAD, annealed them. VASP, in r²SCAN+rVV10 without spin, then relaxed each glass's atoms and volume at 0 K. The melts were cooled under a load, which was chosen to bring six trial glasses near their measured densities. So fast a quench leaves more disorder than a real glass has, and the composition may really crystallise or unmix.", "cell": "Number 1 of 6. One cell's values scatter about the glass's.", "atoms_in_the_cell": {"Ge": 34, "Se": 29, "Te": 37}, "structure": {"method": "A learned potential's quench, last relaxed in r²SCAN+rVV10 by our DFT code.", "cubic_cell_side_angstrom": 14.728, "positions_angstrom": {"Ge": [[4.0, 11.82, 10.84], [7.45, 12.5, 4.58], [9.32, 0.07, 10.29], [1.51, 8.08, 8.89], [5.88, 10.27, 13.71], [0.45, 12.5, 2.73], [5.12, 3.04, 5.98], [9.42, 8.46, 13.25], [6.43, 9.37, 5.57], [8.54, 2.82, 8.12], [0.98, 1.72, 4.29], [3.0, 12.38, 12.99], [12.63, 7.01, 7.75], [12.01, 6.99, 1.55], [2.16, 3.44, 1.16], [13.94, 12.87, 14.26], [4.75, 9.95, 3.7], [5.76, 2.8, 0.22], [3.5, 10.63, 7.22], [8.24, 5.45, 14.38], [7.6, 1.26, 3.55], [10.95, 2.16, 7.75], [9.26, 6.16, 7.13], [0.18, 5.28, 10.26], [13.33, 1.05, 7.25], [9.26, 2.07, 0.87], [0.27, 9.61, 5.17], [10.27, 13.65, 14.22], [3.3, 4.27, 12.22], [13.15, 7.42, 12.92], [0.89, 14.67, 14.56], [14.35, 11.38, 6.98], [4.57, 14.1, 6.43], [11.2, 13.01, 7.81]], "Se": [[9.62, 7.33, 0.71], [7.38, 1.2, 9.4], [4.88, 12.28, 14.49], [10.1, 0.09, 6.62], [12.05, 12.85, 12.82], [0.38, 13.56, 4.88], [5.8, 12.14, 2.98], [5.01, 8.38, 0.12], [13.42, 8.45, 0.33], [11.1, 1.6, 10.23], [7.12, 0.86, 0.9], [9.3, 3.02, 2.98], [6.9, 13.75, 6.59], [6.48, 4.89, 1.17], [2.15, 13.72, 1.62], [3.93, 1.9, 1.45], [4.15, 1.13, 4.87], [8.53, 10.52, 5.33], [8.34, 10.63, 13.56], [12.51, 4.78, 1.43], [5.28, 13.67, 10.11], [13.04, 12.56, 1.71], [11.15, 0.65, 0.86], [0.86, 5.81, 8.06], [5.71, 10.07, 7.8], [2.43, 14.68, 12.76], [9.17, 13.78, 3.43], [7.53, 3.16, 5.9], [3.34, 12.27, 5.49]], "Te": [[8.93, 12.11, 1.18], [3.97, 6.47, 11.0], [11.43, 8.13, 3.83], [1.23, 10.06, 2.76], [13.45, 13.75, 8.92], [5.53, 9.8, 11.19], [9.51, 12.28, 9.58], [6.28, 8.17, 2.31], [5.05, 6.25, 8.33], [12.62, 14.57, 4.9], [10.34, 8.43, 7.55], [5.44, 2.78, 12.36], [13.74, 9.3, 8.78], [12.33, 5.03, 10.25], [13.07, 2.43, 3.91], [14.72, 2.29, 0.31], [11.01, 4.53, 6.02], [4.35, 3.5, 8.42], [11.91, 11.43, 5.89], [1.28, 3.05, 11.11], [8.56, 5.05, 9.39], [8.33, 14.51, 12.67], [13.7, 7.25, 5.06], [2.04, 11.3, 9.28], [0.8, 7.4, 11.76], [3.52, 0.2, 8.69], [7.58, 6.9, 12.32], [12.38, 4.96, 13.12], [2.68, 5.5, 14.45], [0.82, 10.98, 13.39], [7.01, 6.74, 5.7], [11.4, 8.97, 11.66], [1.69, 4.47, 3.58], [4.31, 4.98, 4.34], [2.46, 8.45, 6.18], [0.99, 2.06, 7.0], [9.21, 3.32, 13.33]]}}, "density": {"method": "The volume that VASP's r²SCAN+rVV10 gave after the learned potential's quench.", "known_error": "It was about 4% under the measured density in 32 chalcogenide glasses and films.", "g_per_cm3": 4.93}, "thermal_conductivity": {"method": "Calculated by the harmonic theory of Allen and Feldman, in r²SCAN+rVV10 without spin, by our plane-wave PAW DFT code. That relaxed the cell's atoms again at its volume, to 0.003 eV/Å, and found its force constants by perturbation theory, at 300 eV and Γ. They were interpolated to 4×4×4 wavevectors, with the long-ranged forces of the Born charges. A mode's diffusivity sums its couplings to the others by the heat flux, and we gave that sum's delta function a Gaussian's standard deviation of 0.34 meV, which is four spacings of the lower half of the modes. The modes have Bose–Einstein statistics, and the structure is frozen at every temperature. Anharmonicity, the long free paths of sound waves, any electrons' heat and a film's interfaces are left out.", "known_error": "It usually reads low, and it failed its check on changes. For about 35 chalcogenide glasses and films at room temperature, it gave a median of about 0.75 of the measured value, and 0.6 to 1.15 for eight in ten. Most bulk selenides read about 0.7, as did Ge₂Sb₂Te₅, the best-measured film, while one laboratory's films and two Te-rich glasses mostly read high. It followed the changes among bulk Ge–Ga–Se glasses, but among like tellurides it did worse than assuming none. Other temperatures are unchecked, and many such glasses soften or crystallise below 600 K.", "at_300_k_w_per_m_k": 0.146, "along_x_y_and_z_at_300_k_w_per_m_k": [0.146, 0.137, 0.157], "by_temperature_w_per_m_k": {"100 K": 0.134, "150 K": 0.141, "200 K": 0.144, "250 K": 0.146, "300 K": 0.146, "400 K": 0.147, "500 K": 0.148, "600 K": 0.148}}, "dielectric_response": {"method": "Perturbation theory in r²SCAN+rVV10 by our DFT code, on one shifted k-point, with the ions' part from the harmonic modes at Γ. One soft mode can dominate that part in a cell.", "known_error": "These weren't checked against measurements, and defect levels in a quenched cell's gap can inflate them. In 99 chalcogenide cells the electronic constant was a median 6% above that of a method in VASP, and the static one 9%. In this cell, the program warned that the k-points may be too few for this response.", "electronic_dielectric_constant": 11.9, "static_dielectric_constant": 19.5, "mean_born_charges_e": {"Ge": 2.27, "Se": -1.71, "Te": -0.75}}, "run_times": ["r²SCAN+rVV10 relaxation, perturbation theory with a field and Allen–Feldman sums in our DFT code (100 atoms): 1,213 s on 16 vCPUs (AMD EPYC)."]}